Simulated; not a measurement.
{"film": "amorphous In–Ga–Zn oxide (In:Ga:Zn = 1:2:1)", "defect": "an added H₂ molecule", "series": "H₂ molecules in amorphous In–Ga–Zn oxide (In:Ga:Zn = 1:2:1), from site to site", "method": "Plane-wave PAW DFT in our DFT code, at the one k-point (¼, ¼, ¼) and at the film's own fixed lattice. r²SCAN found the structures, with the middle of a smooth cutoff at 330 eV in the searches and then at 540 eV. HSE06, DD-PBE0 and HISS are single points at those structures, at 510 eV. DD-PBE0 has 1/ε∞ = 0.287 of exact exchange, by the film's calculated ε∞, and HISS is a double range-separated hybrid. An even number of electrons was relaxed without spin, and then tested for a lower magnetic state in r²SCAN, but in the hybrids only at saddles with a narrow gap. \"HSE06, relaxed\" is no single point, but has each structure converged again in HSE06. At each charge DFT relaxed starting structures about the site, and for a full shell that stayed there a learned potential proposed more. The lowest form at the site was taken, which needn't be the lowest in the cell. Where hops were searched, it then settled, step by step, into any lower minimum that it reaches with its electrons kept, either over less than 0.2 eV or, if that minimum is no hop away, by a way no higher than its lowest hop. Values are for the settled form unless they say otherwise. Only intact H₂ was searched, and a split pair may lie lower. Its turning is treated as a harmonic vibration, which is crude in a wide void. A formation energy has the Fermi level at the conduction edge, counts O from ½O₂ and H from ½H₂ at rest, and has Kumagai and Oba's correction for a charge's images. A level (q/q′) is the Fermi level at which those charges tie. Levels are counted from the same method's conduction edge in the perfect cell, with its atoms at rest, so a negative one is in the gap and a positive one in the band. That edge is at Γ, from a 2×2×2 mesh. Electrons that spread over more than a quarter of the atoms are the band's, and give no value. Atoms' shares and charges, lengths and harmonic wavenumbers are r²SCAN's. A free energy adds the ideal gas and three modes for each atom that comes or goes, and no other change in the film's vibrations or edges. To see whether the glass itself had relaxed, each full shell's form was undone, with any missing O put back in the best of up to 25 holes. A form one hop away wasn't, and may include such a gain. It's the end of one of the lowest few hops, and others may end lower. In, Ga and Zn count as bonded to O within 2.65, 2.35 and 2.5 Å, and to H within 2.45, 2.2 and 2.25. A bond to O is broken or made if it passes that by 0.15 Å on both sides. Coordinates are in Å from the O, the vacant site, the H or the middle of two H.", "film's_making": "The film is modelled by 8 cubic, periodic and stoichiometric cells of 171 atoms, with no surface and no hydrogen of their own. A learned potential cooled each from a melt, at 10 K/ps from 1,900 to 700 K, at no pressure. r²SCAN relaxed the cells to zero pressure, though a cube keeps a shear stress of about 1 GPa, and aged them: it put a vacancy (neutral, and +2) or a proton at each O, or a hydride beside each metal atom, relaxed, undid that and relaxed again, and kept any form that was over 0.04 eV lower with no O–O or metal–metal bond. A wider search can still find lower ones. A sputtered or ALD film isn't made so, and its structure may differ.", "known_errors": "At 34 sites r²SCAN's search was repeated with twice the effort and another seed. Of their 60 forms, 49 kept their energy within 0.05 eV. Seven came out lower, by up to 0.4 eV (about 30% of r²SCAN's gap), and four higher, by up to 0.75. Forms in five compositions were relaxed again in cells eight times as large, in r²SCAN at the lower cutoff and with no new search. Some bare vacancies then gave their electrons to the band, and fell by 0.4 to 1.5 eV (30% of r²SCAN's gap or more), so the small cell can hold forms that a film wouldn't. They were all three neutral ones whose filled level lay within 0.3 eV of the conduction edge, three of 13 from there to 0.7, and seven of nine at +1 within 0.6, but none of 13 deeper forms. With electrons kept at the defect, 39 levels moved by 0.05 eV (root mean square; 4% of that gap), and 81 formation energies by 0.06, but 20 others, in which more than five atoms move over 0.5 Å, by 0.18 (15%). At the same structures, 16 r²SCAN levels differed in VASP by 0.04 eV, and 40 formation energies by 0.07 (root mean squares; 3 and 5% of the gap). From each method's conduction edge, 29 levels lay on average 0.57 eV higher in r²SCAN than in the RPA with G₀W₀'s edge, and 0.40 higher in HSE06 (19 and 14% of G₀W₀'s gap). DD-PBE0's and HISS's differed from the RPA's by 2 and 5% of it (root mean squares), though their gaps are 17% wider.", "lab_check": "We found no measured energy of H₂ in such a film, so that is unchecked. In crystalline ZnO, r²SCAN's harmonic H–H stretch was 1.4% under the one that measured lines imply.", "cell": {"atoms": "In18 Ga36 Zn18 O99", "side_Å": 12.81, "film's_density_g/cm³": 5.66}, "site": "cell 7, site 85, an O that was chosen beside its cell's widest void", "cell's_gap_eV": {"r²SCAN": 1.63, "HSE06": 2.77, "DD-PBE0": 3.84, "HISS": 3.74, "HSE06, relaxed": 2.82}, "charges": [{"charge": "0", "starting_structures": "33, of which 6 went to another place or bonding", "hydrogen_is": "H₂", "hydrogen": [{"nearest_O_Å": 2.212, "other_H_Å": 0.752, "Bader_charge_e": -0.01}, {"nearest_O_Å": 2.334, "other_H_Å": 0.752, "Bader_charge_e": 0.0}], "from_the_chosen_site_Å": 2.83, "film's_change": {"furthest_move": "Zn by 0.56 Å", "move_over_0.5_Å": "1 Zn", "bonds_broken": "1 Zn–O", "bonds_made": "1 Zn–O"}, "atoms_within_3.5_Å_xyz": "H -0.20 -0.23 0.23; H 0.20 0.23 -0.23; Ga 0.31 1.68 1.55; O -0.28 2.51 -0.06; O -0.42 -2.29 1.00; Ga 1.20 -2.29 0.17; O -0.77 -1.87 -1.73; O -0.53 0.28 2.65; O 0.41 0.55 -2.64; O 2.07 1.50 1.17; O 2.09 -1.51 -1.25; Ga -1.23 -0.31 -2.64; O -2.36 0.88 -1.75; Zn -2.44 0.47 1.99; O -2.90 -1.01 0.85; O 2.27 -1.70 1.54; Ga -1.69 2.49 -1.21; Zn -0.03 -1.81 2.79; Ga 1.69 -0.73 -2.87; In -2.09 -2.70 -0.28", "H's_wavenumbers_cm⁻¹": [4215, 741, 645, 573, 448, 291], "formation_energy_eV": {"r²SCAN": 0.17, "HSE06": 0.28, "DD-PBE0": 0.26, "HISS": 0.22, "HSE06, relaxed": 0.28}, "a_lower_form_one_hop_away": {"hop": "from H₂ to one H on metal and a hydroxyl", "barrier_in_r²SCAN_eV": 0.31, "formation_energy_eV": {"r²SCAN": -0.14, "HSE06": -0.21, "DD-PBE0": -0.28, "HISS": -0.42, "HSE06, relaxed": -0.22}}, "to_add_for_a_free_energy_eV": {"for its H, against 0.05 bar of H₂": {"100 °C": 0.64, "250 °C": 0.86, "400 °C": 1.08}}}], "note_on_the_runs": "A run of rough relaxations has up to four, with the time of all and the steps of the longest.", "run_times": ["rough r²SCAN relaxations of a search, in our DFT code, 12 runs (171 to 173 atoms): 40 to 596 s each on 8 vCPUs (AMD EPYC).", "relaxations with a learned potential, and not DFT (173 atoms): 3 s on one shared H100.", "r²SCAN relaxation and single point, in our DFT code, 2 runs (171 to 173 atoms): 198 to 242 s each on 8 vCPUs (AMD EPYC).", "single points in HSE06, DD-PBE0, HISS, with the search for lower states, in our DFT code, 2 runs (171 to 173 atoms): 53 s each on one H200.", "HSE06 relaxation and single point, in our DFT code, 2 runs (171 to 173 atoms): 22 to 24 s each on one H200.", "r²SCAN force constants by finite differences, in our DFT code (173 atoms): 390 s on 8 vCPUs (AMD EPYC).", "the molecule H₂ in each method, in our DFT code (2 atoms): 43 s on one H200.", "r²SCAN relaxation and single point, in our DFT code (171 atoms): 12 s on one H200.", "single points in r²SCAN, HSE06, DD-PBE0, HISS, with the search for lower states, in our DFT code (171 atoms): 122 s on one H200.", "single points in HSE06, with the search for lower states, in our DFT code (171 atoms): 40 s on one H200."]}